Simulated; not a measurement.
{"formula": "PdAsO4·H2O", "space_group": "C2/c", "property": "refractive index and optical absorption", "method": {"name": "r²SCAN by independent particles, moved to HSE06's gap, without excitons, local fields, phonons or spin–orbit coupling", "program": "dft", "known_error": "We have no test on magnets, and in our tests on 54 other crystals with direct gaps over 1.2 eV, it missed the refractive index measured below the gap by 3% on average."}, "notes": ["The onsets share the error of HSE06's gap. In our one test on a magnet of a 4d or 5d metal HSE06's gap was about 2 eV wider than the measured one, and in 44 magnetic insulators of 3d metals it missed by 0.7 eV on average.", "The remaining notes are on the crystal's structure and ground state.", "r²SCAN can choose the wrong magnetic order, or give one to a crystal that really has none."], "caution": "Some of these results are doubtful; see the notes after them.", "values": {"refractive_index_at_long_wavelengths": 2.1, "electronic_permittivity": 4.41, "refractive_index_at_589_nm": 2.26, "refractive_index_at_589_nm_by_polarisation": {"along b": 2.13, "at 32° from c": 2.24, "at 54° from a": 2.39}, "birefringence_at_long_wavelengths": 0.12, "birefringence_at_589_nm": 0.267, "abbe_number": 6.0, "onset_of_direct_absorption_at_1_per_μm_eV": 2.89, "onset_above_band_gap_eV": 0.04, "onset_of_direct_absorption_at_10_per_μm_eV": 2.93, "direct_absorption_at_589_nm_per_μm": 0, "efficiency_of_an_ideal_solar_cell_0.5_μm_thick_by_direct_absorption_percent": 6.0}, "structure": {"cell": {"a": 7.042, "b": 7.891, "c": 7.551, "beta": 112.17}, "sites": [["Pd", "4c", 0.25, 0.25, 0], ["H", "8f", 0.0841, 0.0385, 0.7009], ["As", "4e", 0, 0.4264, 0.25], ["O", "4e", 0, 0.8869, 0.25], ["O", "8f", -0.0083, 0.3069, 0.4326], ["O", "8f", 0.2191, 0.4564, 0.8352]], "relaxed_in": "r²SCAN", "starting_structure": "a calculated one from the Open Quantum Materials Database"}, "ground_state": {"method": "r²SCAN", "program": "dft", "energy_above_hull_meV_per_atom": 10, "magnetic_order": "antiferromagnetic"}, "notes_on_the_results": {"notes": ["Every transition is moved up by 1.54 eV, which makes the least direct gap 2.84 eV, as in HSE06. That is also its band gap.", "The transition across r²SCAN's least direct gap is forbidden or nearly so: its Kane energy 2|p|²/m is under 0.01 eV. The first transition at that point whose mean Kane energy is 1 eV or more lies 2.63 eV higher. But absorption is strong just above that gap, so the transition across the least direct gap doesn't describe the edge.", "The polarisations' onsets lie close together: their spread, from where one reaches 1 per μm to where all do, is 0.08 eV.", "Up to 10 eV, the mean ε₂, smoothed by 0.1 eV, has peaks of 5.4 at 3.0 eV, 5.1 at 5.5 eV and 2.0 at 9.0 eV.", "Sunlight (AM1.5G) offers 2.8 mA/cm² above the band gap of 2.84 eV, of which a film 500 nm thick on a mirror, with no reflection at its front, absorbs 2.6. With only the radiative loss of a perfect absorber with that gap, a film's efficiency would be 6.0%. That is as uncertain as the absorption near the edge.", "The shift exceeds the gap that it corrects, so the strength of the absorption near the edge is uncertain. Where that absorption is strong, the index is uncertain too, even at long wavelengths. In a magnet one shift for all transitions is crude, and those within an ion's own shell, which colour many such crystals, are missing.", "The remaining notes are on the crystal's structure and ground state.", "Without a U, the gap in r²SCAN of a compound with moments on an open d shell can be several times too narrow."]}, "run_times": {"this_property": ["HSE06 single point with band energies (36 atoms, 3×3×3 k-mesh, bands at 8 k-points, spin-polarised): 61 s on 16 vCPUs (AMD EPYC).", "r²SCAN single point with independent-particle optics (36 atoms, 120 k-points, 60-point k-mesh for the optics, 242 bands, k·p interpolation between the k-points, spin-polarised): 96 s on 16 vCPUs (Intel Xeon).", "r²SCAN single point with independent-particle optics (36 atoms, 120 k-points, 1 k-point for the optics, 64 empty bands, spin-polarised): 33 s on 16 vCPUs (AMD EPYC).", "Together these used 51 vCPU-minutes."]}}